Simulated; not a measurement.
{"formula": "Pb2(VO)3(SeO3)5", "space_group": "Pnma", "property": "relaxed structure and ground state", "method": {"name": "PBE+U (U = 2.4 eV on V)", "program": "dft", "in_general": "The crystal is relaxed with density functional theory in a plane-wave PAW code, using PBE+U, with spin. That is PBE, a GGA functional, with Dudarev's U of 2.4 eV on V, 2.8 eV on Cr, 3.9 eV on Mn, 3.5 eV on Fe, 3.32 eV on Co, 6.2 eV on Ni, 4.38 eV on Mo and 6.2 eV on W. DFT starts from a learned potential's guess (PET-MAD or PET-OMat) where that lies near the starting structure, and from the starting structure too where the guess goes far. A few collinear magnetic orders are tried wherever a moment survives, and the relaxation keeps the starting symmetry unless such an order, or an order of the orbitals, lowers it. All this is at 0 K, for perfectly ordered crystals, without zero-point energy, spin–orbit coupling or long-range dispersion forces. Each U acts on the metal's d orbitals, made orthogonal to its neighbours' orbitals. The values are those that Wang et al. use (2021, Sci. Rep. 11, 15496), but we refitted V's, Cr's and Fe's to measured enthalpies, since theirs act on other orbitals and are too strong on these. With a U the d electrons can settle in several states. So where a magnetic ion's electrons have a choice of orbitals, or a magnet has little or no gap, the DFT code searches for the lowest state within the cell. Where its orbitals have less symmetry than the crystal, the atoms are free to follow.", "caveats": ["Spin–orbit coupling, which is left out, may narrow this gap. In our tests on 186 insulators with lead, pooled over methods from PBE and r²SCAN to hybrids and G₀W₀, it took 0.3 eV off the gap in the median, and up to 1.4.", "The reference energies of O₂, F₂, Cl₂ and each metal with a U, and most values of U, were fitted to measured formation enthalpies, which may have included this crystal's."]}, "caution": "Some of these results are doubtful; see the notes after them.", "values": {"volume_Å3_per_atom": 15.65, "density_g_per_cm3": 4.74, "formation_energy_eV_per_atom": -1.629, "band_gap_eV": 2.45, "least_direct_gap_eV": 2.45, "magnetic_order": "antiferromagnetic", "net_spin_moment_μB_per_formula_unit": 0.0, "largest_atomic_spin_moment_μB": 0.71}, "structure": {"cell": {"a": 17.505, "b": 10.87, "c": 9.212}, "sites": [["Pb", "4c", 0.1905, 0.25, 0.123], ["Pb", "4c", 0.2855, 0.25, 0.6328], ["V", "4c", 0.4814, 0.25, 0.5226], ["V", "8d", 0.1573, 0.5068, 0.4651], ["Se", "4c", 0.0649, 0.25, 0.6002], ["Se", "8d", 0.0474, 0.0203, 0.1787], ["Se", "8d", 0.1896, 0.5173, 0.8151], ["O", "4c", 0.0435, 0.25, 0.7773], ["O", "4c", 0.4373, 0.25, 0.3684], ["O", "8d", 0.0601, 0.1149, 0.0274], ["O", "8d", 0.0857, 0.5991, 0.4589], ["O", "8d", 0.0877, 0.6156, 0.1163], ["O", "8d", 0.1215, 0.0849, 0.2784], ["O", "8d", 0.1322, 0.1298, 0.5995], ["O", "8d", 0.2159, 0.5668, 0.6409], ["O", "8d", 0.2425, 0.6218, 0.9114], ["O", "8d", 0.245, 0.602, 0.3508]], "relaxed_in": "PBE+U (U = 2.4 eV on V)", "starting_structure": "a measured one from the Crystallography Open Database", "before_relaxation": {"space_group": "Pnma", "cell": {"a": 17.013, "b": 10.71, "c": 9.059}, "sites": [["Pb", "4c", 0.1918, 0.25, 0.1327], ["Pb", "4c", 0.2823, 0.25, 0.644], ["V", "4c", 0.4787, 0.25, 0.5202], ["V", "8d", 0.1573, 0.5075, 0.4729], ["Se", "4c", 0.0622, 0.25, 0.6052], ["Se", "8d", 0.0455, 0.0188, 0.1835], ["Se", "8d", 0.1869, 0.519, 0.8268], ["O", "4c", 0.0421, 0.25, 0.7823], ["O", "4c", 0.4294, 0.25, 0.3704], ["O", "8d", 0.058, 0.1164, 0.0352], ["O", "8d", 0.0869, 0.605, 0.4687], ["O", "8d", 0.0887, 0.6137, 0.1181], ["O", "8d", 0.1191, 0.0821, 0.2867], ["O", "8d", 0.1292, 0.1309, 0.6037], ["O", "8d", 0.2156, 0.5633, 0.6531], ["O", "8d", 0.2422, 0.6227, 0.9207], ["O", "8d", 0.2488, 0.6019, 0.3646]]}}, "measured": ["The calculation began from the structure of COD 4315914 (Li et al., Inorganic Chemistry, 2010, doi:10.1021/ic100462r)."], "notes_on_the_results": {"notes": ["Relaxed Pb₂(VO)₃(SeO₃)₅: space group Pnma, 112 atoms in the primitive cell, 15.65 Å³ per atom, 4.74 g/cm³", "Neighbours: Pb1 has 6 O (4 at 2.59 and 2 at 2.85 Å) [4 more O at 3.19 to 3.22 Å]. Pb2 has 8 O (6 at 2.52 to 2.66 and 2 at 3.00 Å). V1 and V2 have 6 O (1 at 1.61 to 1.62 and 5 at 1.98 to 2.30 Å) [VO₆ octahedron, uneven bonds, angles 69 to 108°]. Se1, Se2 and Se3 have 3 O at 1.67 to 1.76 Å [SeO₃ trigonal pyramid]. O1 has 1 Se at 1.67 Å and 1 V at 2.14 Å (Se–O–V 162°). O2 and O4 have 1 V at 1.61 to 1.62 Å. O3, O5, O6, O8 and O10 have 1 Se at 1.74 to 1.76 Å, 1 V at 2.02 to 2.13 Å (Se–O–V 102 to 121°) and 1 Pb at 2.59 to 2.85 Å. O7 has 1 Se at 1.76 Å, 1 V at 1.98 Å (Se–O–V 135°) and 1 Pb at 3.00 Å. O9 has 1 Se at 1.71 Å, 1 V at 2.30 Å and 1 Pb at 2.52 Å. The shortest Pb–V distance is 3.58 Å.", "Formation energy: −1.629 eV per atom, from fcc Pb (space group Fm-3m), V's fitted energy, trigonal Se (space group P3_121) and O₂'s fitted energy.", "Magnetism: undecided, since the lowest states are too close to rank with confidence. One has a net moment of 1.0 μB per formula unit, and the results here are for another, which is antiferromagnetic, with no net moment. Spins are opposed in all of the V2–V2 pairs at 5.29 Å and in half of the V1–V2 pairs at 5.43 Å. The moments within atomic spheres, whose radii are about 0.4 of each atom's shortest bond and so grow with it, are V1 ±0.71, V2 ±0.70, O2 ±0.11, O4 ±0.10 μB. A doubled cell would be over our limit of 160 atoms, so spins that are one cell apart were parallel in every start.", "This is the lowest state found from 50 collinear starts. On the structure relaxed from parallel spins, rougher runs with fewer k-points give the states these energies in meV per V, by the share of pairs that are opposed: this order (all of V2–V2 at 5.29 Å, half of V1–V2 at 5.43 Å, all of V2–V2 at 5.55 Å and half of V1–V2 at 6.34 Å), −0.6; half of V2–V2 at 5.29 Å, 3/4 of V1–V2 at 5.43 Å, half of V2–V2 at 5.55 Å and 1/4 of V1–V2 at 6.34 Å, −0.6; all of V2–V2 at 5.29 Å, half of V1–V2 at 5.43 Å, none of V2–V2 at 5.55 Å and half of V1–V2 at 6.34 Å, −0.6; parallel, 0. With the full k-points, and relaxed only where that promised a gain, this state lies 0.6 meV per V below parallel spins. Relaxing this order promised next to no gain, so its structure is the one to which the parallel start relaxed. The gap depends on the order: in PBE+U and on the same k-points, the other state, with a net moment of 1.0 μB per formula unit, has a gap that is 0.09 eV narrower. In the rougher runs, an opposed order at −0.6 meV per V has a gap in PBE+U that is 0.16 eV wider than parallel spins'. The list leaves out further states, from −0.5 up.", "Occupations of the d shells' natural orbitals, out of 1 for each spin, with U = 2.4 eV on V: V1, majority 0.99, 0.38, 0.30, 0.29, 0.23 and minority 0.33, 0.23 × 2, 0.21, 0.07; V2, majority 0.98, 0.38, 0.31, 0.30, 0.22 and minority 0.33, 0.25, 0.24, 0.20, 0.06.", "These electrons may settle in several states, and this is the lowest that a search found in this cell.", "Band gap (PBE+U): 2.45 eV, direct, at Γ. The valence bands are as high at the zone-boundary point k = (0, 0.5, 0.5), to within 0.01 eV. Spin–orbit coupling, which is left out, may narrow this gap. In our tests on 186 insulators with lead, pooled over methods from PBE and r²SCAN to hybrids and G₀W₀, it took 0.3 eV off the gap in the median, and up to 1.4. Here k is in the reciprocal axes of the conventional cell."]}, "run_times": {"this_calculation": ["The learned potential PET-OMat, first guess at the structure, which DFT may not use (112 atoms): 21 s on 4 vCPUs (AMD EPYC).", "PBE+U single point, 53 runs (112 atoms, spin-polarised): from 26 s to 2.4 min (both of those: 4 k-points, light settings) on 16 vCPUs, summing to 61 min.", "PBE+U single point (112 atoms, 4 k-points, light settings): 63 s on 4 vCPUs (Intel Xeon).", "PBE+U search for the lowest filling of the orbitals (112 atoms, 2 k-points, spin-polarised, light settings): 6.8 min on 4 vCPUs (Intel Xeon).", "PBE+U search for the lowest filling of the orbitals (112 atoms, 2 k-points, spin-polarised, light settings): 1.8 min on 16 vCPUs (Intel Xeon).", "PBE+U relaxation, 7 runs (112 atoms, spin-polarised): from 2.4 min to 9.3 min (both of those: 24 k-points, 2 steps) on 16 vCPUs, summing to 32 min.", "PBE+U single point with band energies, 2 runs (112 atoms, 24 k-points, spin-polarised): 8.0 min (bands at 20 k-points) and 9.2 min (bands at 39 k-points) on 16 vCPUs.", "Together these used 30 vCPU-hours."]}}